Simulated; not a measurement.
{"formula": "Pr2BC", "space_group": "C2/m", "property": "phonon spectrum", "method": {"name": "harmonic phonons by finite displacements in r²SCAN+rVV10", "program": "Our DFT code for the forces and phonopy 4.13 for the interpolation, with our own scripts for the force constants and sums", "known_error": "In our tests on crystals that r²SCAN makes metals without moments, the entropy at 298 K was typically 2% from the measured one and at worst 13% too low (13 crystals), the highest optical frequency at Γ, without any longitudinal shift, typically 4% and at worst 14% (14), and the zone's boundary wasn't tested."}, "notes": ["The force constants are from frozen waves at 14 distinct wavevectors, on a superlattice that is at least 14 Å across. The softest waves were calculated again with more k-points.", "The electrons are smeared by 0.15 eV, which weakens any anomaly that comes from the Fermi surface.", "The sums over the modes are given whether or not the crystal survives to each temperature, and leave out anharmonicity, thermal expansion and the electrons' part.", "The sums also lack the part of the 4f electrons that are held in the core.", "The k-points can move a metal's low modes far: in our tests a denser mesh raised one by half in one metal, and made a large imaginary one real in another.", "An instability that the Fermi surface causes between the calculated wavevectors could be missed, as could a weak one to a uniform strain.", "The Debye temperature is that of a Debye spectrum with the same mean frequency, and can lie far from the usual one, which rests on the sound waves.", "The dispersion's lines are in the reciprocal axes of the conventional cell, and run from Γ up to the wave that doubles the primitive cell. A point with * is interpolated, which is least sure for the lowest branches, and can make a real mode imaginary.", "Wavevectors q are in the reciprocal axes of the conventional cell.", "Our tests of these vibrations against measurement had no crystal with a partly filled 4f shell in the core.", "The remaining notes are on the crystal's structure and ground state.", "Pr is calculated as trivalent, with its 4f electrons held in the core, so their moment and levels are left out. Its PAW file is pslibrary's, regenerated with an added f projector that was set by agreement with VASP."], "values": {"has_imaginary_modes": false, "highest_frequency_cm-1": 1170, "optical_frequencies_at_gamma_cm-1": [82, 88, 97, 98, 106, 116, 126, 137, 157, 313, 324, 358, 360, 361, 389, 432, 438, 509, 688, 1082, 1161], "frequencies_at_zone_boundary_cm-1": {"q = (1, 0, 1/2)": [18, 29, 52, 79, 85, 89, 98, 103, 105, 127, 133, 159, 325, 326, 351, 353, 364, 382, 424, 435, 515, 681, 1081, 1159], "q = (0, 0, 1/2)": [48, 49, 52, 57, 85, 96, 100, 102, 118, 123, 138, 154, 324, 347, 357, 362, 376, 378, 422, 441, 514, 654, 1100, 1160], "q = (1, 0, 0)": [49, 52, 54, 58, 90, 92, 102, 105, 116, 124, 136, 154, 330, 348, 357, 360, 370, 374, 418, 440, 517, 649, 1100, 1164], "q = (1/2, 1/2, 1/2)": [78, 88, 93, 105, 106, 109, 112, 126, 127, 130, 147, 148, 323, 350, 362, 396, 411, 426, 435, 447, 501, 668, 1071, 1170], "q = (1/2, 1/2, 0)": [80, 86, 94, 101, 108, 110, 112, 124, 127, 131, 145, 151, 326, 349, 366, 399, 405, 429, 438, 445, 502, 668, 1073, 1170]}, "dispersion_cm-1": {"(ζ, 0, 0)": {"ζ = 0": [0, 0, 0, 82, 88, 97, 98, 106, 116, 127, 137, 157, 313, 324, 358, 360, 361, 389, 432, 438, 509, 688, 1082, 1162], "ζ = 1/4*": [15, 19, 34, 77, 91, 92, 99, 105, 115, 126, 137, 156, 314, 327, 355, 360, 362, 388, 429, 438, 509, 683, 1085, 1161], "ζ = 1/2": [30, 33, 63, 70, 78, 93, 102, 103, 114, 126, 136, 156, 319, 334, 352, 361, 364, 384, 423, 438, 511, 670, 1091, 1162], "ζ = 3/4*": [42, 44, 62, 64, 83, 93, 102, 104, 114, 125, 135, 155, 327, 343, 352, 363, 366, 378, 419, 439, 515, 656, 1097, 1163], "ζ = 1": [49, 52, 54, 58, 90, 92, 102, 105, 116, 124, 136, 154, 330, 348, 357, 360, 370, 374, 418, 440, 517, 649, 1100, 1164]}, "(0, ζ, 0)": {"ζ = 0": [0, 0, 0, 82, 88, 97, 98, 106, 116, 127, 137, 157, 313, 324, 358, 360, 361, 389, 432, 438, 509, 688, 1082, 1162], "ζ = 1/4*": [44, 52, 87, 91, 100, 108, 108, 113, 122, 123, 135, 154, 325, 356, 371, 376, 394, 397, 432, 444, 505, 680, 1079, 1165], "ζ = 1/2": [79, 85, 95, 108, 109, 110, 113, 120, 126, 128, 145, 151, 325, 349, 367, 396, 414, 430, 436, 445, 504, 666, 1075, 1170], "ζ = 3/4*": [58, 64, 85, 93, 95, 97, 110, 111, 123, 127, 132, 146, 338, 357, 373, 378, 387, 422, 424, 440, 515, 656, 1091, 1166], "ζ = 1": [49, 52, 54, 58, 90, 92, 102, 105, 116, 124, 136, 154, 330, 348, 357, 360, 370, 374, 418, 440, 517, 649, 1100, 1164]}, "(0, 0, ζ)": {"ζ = 0": [0, 0, 0, 82, 88, 97, 98, 106, 116, 127, 137, 157, 313, 324, 358, 360, 361, 389, 432, 438, 509, 688, 1082, 1162], "ζ = 1/8*": [11, 14, 31, 78, 91, 94, 99, 105, 116, 127, 137, 156, 314, 327, 356, 361, 363, 389, 431, 439, 509, 684, 1085, 1161], "ζ = 1/4*": [23, 28, 58, 70, 84, 94, 100, 104, 115, 126, 137, 156, 317, 334, 354, 365, 366, 387, 427, 442, 510, 672, 1091, 1161], "ζ = 3/8*": [37, 40, 61, 68, 78, 96, 101, 103, 117, 125, 137, 155, 322, 342, 355, 365, 370, 383, 424, 442, 513, 660, 1097, 1160], "ζ = 1/2": [48, 49, 52, 57, 85, 96, 100, 102, 118, 123, 138, 154, 324, 347, 357, 362, 376, 378, 422, 441, 514, 654, 1100, 1160]}}, "density_of_states": {"bin_width_cm-1": 100, "percent_of_modes": [21, 29, 0, 21, 12, 4, 4, 0, 0, 0, 4, 4]}, "mean_frequency_cm-1": 323, "mean_frequency_by_element_cm-1": {"Pr": 110, "B": 565, "C": 505}, "debye_temperature_of_the_mean_frequency_K": 619, "widest_gap_cm-1": 382, "branch_groups": [{"branches": 12, "range_cm-1": [0, 159], "kinetic_energy_percent": {"Pr": 98}}, {"branches": 8, "range_cm-1": [313, 449], "kinetic_energy_percent": {"C": 52, "B": 44}}, {"branches": 1, "range_cm-1": [501, 517], "kinetic_energy_percent": {"B": 67, "C": 32}}, {"branches": 1, "range_cm-1": [649, 688], "kinetic_energy_percent": {"C": 59, "B": 41}}, {"branches": 1, "range_cm-1": [1070, 1100], "kinetic_energy_percent": {"B": 50, "C": 50}}, {"branches": 1, "range_cm-1": [1159, 1170], "kinetic_energy_percent": {"B": 73, "C": 27}}], "zero_point_energy_meV_per_atom": 60.0, "vibrational_free_energy_meV_per_atom": {"50 K": 59, "100 K": 56, "200 K": 41, "298 K": 17, "600 K": -93, "1000 K": -294}, "vibrational_entropy_J_per_K_mol_atoms": {"50 K": 3.5, "100 K": 9.6, "200 K": 19.5, "298 K": 26.9, "600 K": 42.0, "1000 K": 54.1}, "isochoric_heat_capacity_J_per_K_mol_atoms": {"50 K": 6.4, "100 K": 11.4, "200 K": 17.0, "298 K": 19.9, "600 K": 23.1, "1000 K": 24.2}, "isochoric_specific_heat_at_298_K_J_per_g_K": 0.261, "mean_on_site_force_constant_N_per_m": {"Pr": 124, "B": 262, "C": 227}, "rms_displacement_along_one_axis_at_298_K_Å": {"Pr": 0.091, "B": 0.097, "C": 0.095}, "rms_displacement_along_one_axis_at_0_K_Å": {"Pr": 0.036, "B": 0.061, "C": 0.06}, "rms_displacement_by_axis_at_298_K_Å": {"Pr": {"a": 0.093, "b": 0.092, "c": 0.089}, "B": {"a": 0.109, "b": 0.103, "c": 0.09}, "C": {"a": 0.109, "b": 0.097, "c": 0.09}}}, "structure": {"cell": {"a": 13.451, "b": 3.703, "c": 9.593, "beta": 131.32}, "sites": [["Pr", "4i", 0.0589, 0, 0.3586], ["Pr", "4i", 0.2913, 0, 0.8787], ["B", "4i", 0.4264, 0, 0.3926], ["C", "4i", 0.3736, 0, 0.1982]], "relaxed_in": "r²SCAN+rVV10", "starting_structure": "a calculated one from the Materials Project"}, "ground_state": {"method": "r²SCAN+rVV10", "program": "our DFT code", "energy_above_hull_meV_per_atom": 0, "magnetic_order_without_4f_moments": "none"}, "notes_on_the_results": {"notes": ["The zone's boundary is listed only where a wave doubles the cell. The softest mode there has 92% of its kinetic energy on Pr, and moves the atoms mostly along b."]}, "run_times": {"this_property": ["Our DFT code, r²SCAN+rVV10 single point, 150 runs: from 17 s (8 atoms, 512 k-points) to 4.8 min (32 atoms, 128 k-points) on 16 vCPUs, summing to 3.9 h.", "phonopy, phonon spectrum and thermal properties from given force constants (8 atoms): 2 s on 4 vCPUs (AMD EPYC).", "phonopy, phonon density of states from given force constants (8 atoms): 2 s on 4 vCPUs (AMD EPYC).", "phonopy, phonon dispersion from given force constants (8 atoms): 2 s on 4 vCPUs (AMD EPYC).", "Together these used 62 vCPU-hours."]}}